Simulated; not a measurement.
{"formula": "Sc3Ni8Cu", "space_group": "R3m", "property": "Bader charges", "method": {"name": "r²SCAN, with Bader's analysis of the density", "program": "our DFT code", "known_error": "In our tests on over 100 crystals, our DFT code's and VASP's mean charges of an element differed by 0.01 e in the median, and by about 0.3 e at most, in perchlorates, where our DFT code's match a calculation with all the electrons."}, "notes": ["Sites are numbered by element in the order of the structure's list, and are given only where an element's atoms differ by 0.05 e or more.", "A Bader charge is not an oxidation state: in a salt it's usually smaller, and in an alloy it also counts how the atoms share the space.", "Our own script averages the atoms' charges, and gives any maximum of the density on a bond between two like atoms of a non-metal or metalloid to those atoms.", "Electrons between the atoms, as in an electride, count as an atom's unless the density has a maximum there."], "values": {"mean_charges_e": {"Sc": 1.55, "Ni": -0.56, "Cu": -0.17}, "charges_of_unlike_sites_e": {"Ni1": -0.42, "Ni2": -0.68, "Ni3": -0.58, "Ni4": -0.55}, "mean_basin_volumes_Å3": {"Sc": 10.4, "Ni": 13.6, "Cu": 13.9}}, "structure": {"cell": {"a": 4.77, "c": 23.455}, "sites": [["Sc", "3a", 0, 0, 0], ["Sc", "3a", 0, 0, 0.1302], ["Sc", "3a", 0, 0, 0.5164], ["Ni", "3a", 0, 0, 0.3189], ["Ni", "3a", 0, 0, 0.8189], ["Ni", "9b", 0.1675, 0.8325, 0.402], ["Ni", "9b", 0.1681, 0.8319, 0.9027], ["Cu", "3a", 0, 0, 0.6355]], "relaxed_in": "r²SCAN", "starting_structure": "a calculated one from the Alexandria database"}, "ground_state": {"method": "r²SCAN", "program": "our DFT code", "energy_above_hull_meV_per_atom": 0, "magnetic_order": "none"}, "run_times": {"this_property": ["Our DFT code, r²SCAN single point with Bader charges (12 atoms, 784 k-points): 94 s on 4 vCPUs (AMD EPYC)."]}}